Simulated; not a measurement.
{"formula": "CuZn(OH)3Cl", "space_group": "P2_1/m", "property": "band gap and magnetic moments under pressure", "method": {"name": "r²SCAN+rVV10, from cells of slightly less and more volume with the shape and atoms relaxed, at 0 K", "program": "dft", "known_error": "In our tests of r²SCAN on nine mostly stiff crystals without moments, the gap's dE/d ln V was on average 1.0 eV from the measured one and its dE/dP 7 meV per GPa, though a soft crystal's error per GPa can be many times that, and those tests say nothing of a magnet's slopes."}, "notes": ["Its molecules, chains or layers are only weakly bound to one another, so the modulus, and any slope per GPa, is rough.", "The remaining notes are on the crystal's structure and ground state.", "Without a U, the gap in r²SCAN+rVV10 of a compound with moments on an open d shell can be several times too narrow.", "r²SCAN+rVV10 can choose the wrong magnetic order, or give one to a crystal that really has none."], "caution": "Some of these results are doubtful; see the notes after them.", "structure": {"cell": {"a": 5.465, "b": 6.329, "c": 5.662, "beta": 91.62}, "sites": [["Cu", "2a", 0, 0, 0], ["Zn", "2e", 0.4902, 0.25, 0.0259], ["O", "2e", 0.1372, 0.25, 0.8464], ["O", "4f", 0.3213, 0.5169, 0.1554], ["H", "2e", 0.0978, 0.25, 0.6783], ["H", "4f", 0.3095, 0.5477, 0.3228], ["Cl", "2e", 0.7996, 0.25, 0.3582]], "relaxed_in": "r²SCAN+rVV10", "starting_structure": "a calculated one from the Materials Project"}, "values": {"gap_slope_with_pressure_meV_per_GPa": 4.6, "gap_slope_with_log_volume_eV": -0.2, "least_direct_gap_slope_with_log_volume_eV": -0.4, "log_moment_slope_with_log_volume": 0.05, "hydrostatic_bulk_modulus_GPa": 42.5}, "ground_state": {"method": "r²SCAN+rVV10", "program": "dft", "energy_above_hull_meV_per_atom": 1, "band_gap_eV": 1.57, "magnetic_order": "antiferromagnetic"}, "notes_on_the_results": {"notes": ["With 2% less and more volume (steps of 0.02 in ln V), and the shape and atoms relaxed, in the same magnetic order, the pressure changes by +0.90 and −0.80 GPa, which is a bulk modulus of 42.5 GPa. Each 1% of volume changes a by 0.21%, b by 0.18% and c by 0.61%, and the angles too.", "The r²SCAN+rVV10 gap changes by +3 meV when squeezed and by −4 meV when stretched, so dE/d ln V is −0.20 eV and dE/dP is 4.6 meV per GPa.", "The least direct gap changes by +8 meV when squeezed and by −8 meV when stretched, so its dE/d ln V is −0.40 eV and its dE/dP is 9.4 meV per GPa.", "The integral of the spin density's size, which is 0.12 μB per atom, changes by −0.10% when squeezed and by +0.09% when stretched, so d ln m/d ln V is 0.05.", "A slope of under 1 eV in the volume is within the method's error, so even its sign is unsure."]}, "run_times": {"this_property": ["r²SCAN+rVV10 relaxation in a fixed cell, 9 runs (36 atoms, 96 k-points, spin-polarised): from 38 s (2 steps) to 90 s (5 steps) on 16 vCPUs (AMD EPYC), summing to 8.7 min.", "r²SCAN+rVV10 single point with band energies, 3 runs (36 atoms, 96 k-points, bands at 34 k-points, spin-polarised): 27 to 39 s each on 16 vCPUs (AMD EPYC), summing to 1.7 min.", "Together these used 2.8 vCPU-hours."]}}